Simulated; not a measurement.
{"material": "amorphous Ge₄₆S₄₉Te₅", "nominal_atomic_percent": {"Ge": 46.0, "S": 49.0, "Te": 5.0}, "how_its_cells_were_made": "A learned potential (a NEP) cooled 6 melts of about 100 atoms (starting temperature 1200 K) at 0.7 K/ps, under 0.3 GPa, and another, PET-MAD, annealed them. VASP, in r²SCAN+rVV10 without spin, then relaxed each glass's atoms and volume at 0 K. The melts were cooled under a load, which was chosen to bring six trial glasses near their measured densities. So fast a quench leaves more disorder than a real glass has, and the composition may really crystallise or unmix.", "cell": "Number 6 of 6. One cell's values scatter about the glass's.", "atoms_in_the_cell": {"Ge": 46, "S": 49, "Te": 5}, "structure": {"method": "A learned potential's quench, last relaxed in r²SCAN+rVV10 by our DFT code.", "cubic_cell_side_angstrom": 13.554, "positions_angstrom": {"Ge": [[9.52, 11.55, 10.18], [3.41, 1.05, 3.34], [0.74, 6.14, 9.85], [12.89, 10.41, 7.87], [4.68, 7.76, 10.99], [5.37, 6.1, 12.68], [6.69, 7.56, 3.64], [7.61, 4.38, 4.6], [0.15, 12.76, 6.85], [1.33, 0.28, 4.79], [12.74, 8.85, 13.35], [2.28, 10.51, 1.48], [1.7, 7.29, 3.17], [5.11, 0.14, 0.71], [10.32, 4.23, 11.02], [11.2, 1.1, 9.77], [12.66, 10.96, 3.01], [10.79, 3.81, 7.16], [11.43, 7.54, 8.82], [3.36, 11.89, 8.74], [11.85, 3.01, 12.51], [12.43, 0.78, 4.2], [8.93, 13.24, 1.76], [13.02, 6.18, 2.67], [3.04, 3.93, 4.62], [1.58, 9.76, 10.72], [3.74, 6.76, 6.09], [8.88, 8.47, 6.42], [10.15, 2.67, 3.75], [11.09, 8.38, 5.04], [4.35, 6.7, 1.3], [12.51, 0.52, 1.64], [8.66, 6.1, 11.24], [2.67, 1.76, 7.92], [7.77, 10.03, 1.5], [2.75, 2.79, 11.41], [2.11, 12.33, 13.3], [11.27, 5.94, 4.34], [7.56, 11.4, 8.01], [6.76, 8.66, 10.14], [8.78, 9.59, 11.43], [7.34, 2.48, 0.87], [4.36, 9.15, 1.83], [4.71, 4.66, 8.91], [5.25, 13.39, 6.35], [13.32, 4.58, 0.07]], "S": [[4.59, 4.61, 6.28], [1.77, 5.86, 5.28], [13.07, 8.81, 6.13], [1.47, 0.02, 8.72], [3.57, 9.59, 11.66], [12.27, 4.24, 5.4], [8.46, 8.14, 2.45], [1.63, 2.36, 6.04], [9.38, 2.51, 9.95], [3.7, 11.82, 6.41], [10.19, 7.82, 11.2], [13.44, 3.92, 2.17], [8.07, 1.6, 2.98], [7.57, 6.43, 13.15], [8.97, 2.91, 5.88], [6.13, 9.69, 8.22], [5.14, 1.42, 4.87], [0.76, 11.64, 11.6], [9.25, 10.47, 13.43], [0.03, 8.2, 11.05], [7.32, 12.54, 6.16], [12.32, 11.88, 1.0], [5.26, 9.24, 3.9], [7.34, 6.53, 9.5], [2.57, 5.55, 1.84], [9.48, 5.02, 3.18], [1.29, 8.63, 0.67], [11.98, 5.32, 9.77], [1.73, 9.97, 8.49], [11.09, 12.78, 11.07], [10.86, 1.63, 0.38], [12.11, 6.49, 0.5], [9.74, 10.77, 8.07], [1.32, 11.0, 3.46], [4.32, 12.56, 2.44], [5.88, 9.91, 0.33], [4.94, 2.28, 1.31], [9.92, 6.61, 7.42], [2.39, 3.64, 9.14], [7.83, 11.61, 3.0], [11.65, 9.0, 2.83], [12.96, 2.03, 10.84], [3.57, 6.8, 9.31], [7.26, 0.16, 13.54], [7.55, 12.61, 9.89], [5.74, 5.75, 2.79], [4.07, 13.0, 12.39], [11.66, 12.14, 4.57], [7.38, 6.75, 5.58]], "Te": [[5.37, 3.72, 11.63], [1.31, 1.11, 0.62], [11.51, 0.87, 7.17], [5.13, 1.21, 8.59], [1.86, 5.28, 12.2]]}}, "density": {"method": "The volume that VASP's r²SCAN+rVV10 gave after the learned potential's quench.", "known_error": "It was about 4% under the measured density in 32 chalcogenide glasses and films.", "g_per_cm3": 3.7}, "thermal_conductivity": {"method": "Calculated by the harmonic theory of Allen and Feldman, in r²SCAN+rVV10 without spin, by our plane-wave PAW DFT code. That relaxed the cell's atoms again at its volume, to 0.003 eV/Å, and found its force constants by perturbation theory, at 300 eV and Γ. They were interpolated to 4×4×4 wavevectors, with the long-ranged forces of the Born charges. A mode's diffusivity sums its couplings to the others by the heat flux, and we gave that sum's delta function a Gaussian's standard deviation of 0.55 meV, which is four spacings of the lower half of the modes. The modes have Bose–Einstein statistics, and the structure is frozen at every temperature. Anharmonicity, the long free paths of sound waves, any electrons' heat and a film's interfaces are left out.", "known_error": "It usually reads low, and it failed its check on changes. For about 35 chalcogenide glasses and films at room temperature, it gave a median of about 0.75 of the measured value, and 0.6 to 1.15 for eight in ten. Most bulk selenides read about 0.7, as did Ge₂Sb₂Te₅, the best-measured film, while one laboratory's films and two Te-rich glasses mostly read high. It followed the changes among bulk Ge–Ga–Se glasses, but among like tellurides it did worse than assuming none. Other temperatures are unchecked, and many such glasses soften or crystallise below 600 K.", "at_300_k_w_per_m_k": 0.235, "along_x_y_and_z_at_300_k_w_per_m_k": [0.216, 0.245, 0.242], "by_temperature_w_per_m_k": {"100 K": 0.193, "150 K": 0.215, "200 K": 0.225, "250 K": 0.231, "300 K": 0.235, "400 K": 0.238, "500 K": 0.24, "600 K": 0.241}}, "dielectric_response": {"method": "Perturbation theory in r²SCAN+rVV10 by our DFT code, on one shifted k-point, with the ions' part from the harmonic modes at Γ. One soft mode can dominate that part in a cell.", "known_error": "These weren't checked against measurements, and defect levels in a quenched cell's gap can inflate them. In 99 chalcogenide cells the electronic constant was a median 6% above that of a method in VASP, and the static one 9%. In this cell, the program warned that the k-points may be too few for this response.", "electronic_dielectric_constant": 9.07, "static_dielectric_constant": 16.3, "mean_born_charges_e": {"Ge": 2.22, "S": -1.98, "Te": -1.08}}, "run_times": ["r²SCAN+rVV10 relaxation, perturbation theory with a field and Allen–Feldman sums in our DFT code (100 atoms): 551 s on 16 vCPUs (AMD EPYC)."]}